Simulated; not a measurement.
{"formula": "MgCoBO4", "space_group": "Pnma", "property": "point defect", "of": {"defect": "Pr on Mg's site"}, "method": {"name": "r²SCAN supercell at one k-point, searched from several starting structures in PBEsol, corrected for its size, and set against HSE06's band edges, with the 4f electrons of Pr held in the core, as many as Pr³⁺ has", "program": "VASP 6.6.1, with our DFT code for the band edges and the permittivity, and pydefect 0.10.1 for the correction", "known_error": "This sort of defect wasn't checked systematically, but donors' levels deeper than 0.1 eV were 0.4 eV from measured ones on average, and anion vacancies' 0.6 eV; any level at which the 4f shell of Pr gains or loses an electron is missing, and so is any charge that needs one; formation energies were 0.5 eV off for Schottky and Frenkel pairs, nearly all in halides, and a like calculation of neutral oxygen vacancies was 0.8 eV off."}, "notes": ["Charges from +1 to −1 were calculated, in a supercell of 112 atoms whose images lie 10.3 Å apart. There, at one mean-value k-point, away from Γ, VASP relaxed ten defect structures with PBEsol, and then, with r²SCAN, the best at each charge that the defect held. A relaxation stops, often at its first step in the second functional, once it is predicted to gain under 4 meV more in the first or 8 meV in the second, and that gain is counted. One that runs out of steps may have up to 50 meV left. The size correction (after Kumagai and Oba) uses a static permittivity of 6.6 to 9.0 by axis.", "The competing phases have Pr only as trivalent, so a real phase with another valence could raise the defect's least cost.", "O₂ is taken as no richer than at 1000 K and 1 bar, and all else is at 0 K.", "Only the nearest neighbours are listed, so longer bonds may be left out. The host's Co may turn high-spin beside a defect, which wasn't sought, so lower states may have been missed. HSE06 may make the gap of a non-magnetic compound of Co far too wide, as it does pyrite's by over 1 eV, so levels may lie nearer one edge or both than is given. The edges' error also passes into the formation energies of charged states, and of those with a shallow or localised carrier.", "The remaining notes are on the crystal's structure and ground state.", "The gap in r²SCAN is typically 20 to 30% too narrow, by our tests."], "caution": "Some of these results are doubtful; see the notes after them.", "values": {"host_band_gap_eV": 4.4, "stable_charges": [1, 0], "transition_levels": [{"charges": "+1/0", "above_valence_band_eV": 3.27, "below_conduction_band_eV": 1.14}], "formation_energy_with_fermi_level_at_valence_band_top_eV": {"+1": 0.6, "0": 3.87}, "formation_energy_with_fermi_level_in_mid_gap_eV": 2.8, "growth_for_these_energies": {"favours_the_defect": "most", "chemical_potentials_from_elements_at_0_K_eV": {"Pr": -7.42, "Mg": -4.59}, "in_equilibrium_with": ["solid Mg₂B₂O₅ from the Materials Project", "solid Co₃O₄ from the Materials Project", "solid PrBO₃ from the Materials Project"]}, "unpaired_electrons_outside_4f_shells": {"+1": 0, "0": 1}, "capture_of_a_carrier": {"charge_before": 0, "captures": "hole", "zero_phonon_line_eV": 3.27, "relaxation_energy_eV": 0.45, "mean_phonon_energy_meV": 77, "huang_rhys_factor": 5.8, "classical_barrier_to_nonradiative_capture_eV": 4.43, "emission_peak_if_radiative_eV": 2.82, "emission_width_at_300_K_eV": 0.46}}, "structure": {"cell": {"a": 9.837, "b": 5.682, "c": 4.319}, "sites": [["Mg", "4c", 0.2264, 0.25, 0.4898], ["Co", "4a", 0, 0, 0], ["B", "4c", 0.414, 0.25, 0.9151], ["O", "4c", 0.0532, 0.25, 0.7426], ["O", "4c", 0.4173, 0.25, 0.2526], ["O", "8d", 0.1501, 0.5398, 0.2782]], "relaxed_in": "r²SCAN", "starting_structure": "a guess, made by putting other elements into another crystal's structure, and relaxing or resizing it with learned potentials"}, "ground_state": {"method": "r²SCAN", "program": "our DFT code", "energy_above_hull_meV_per_atom": 0, "magnetic_order": "none"}, "notes_on_the_results": {"notes": ["Aligned by the mean electrostatic potential, HSE06's valence-band top lies 1.58 eV below r²SCAN's, and its conduction-band bottom 0.76 eV above r²SCAN's, whose gap is 2.07 eV with the supercell's settings. Unless it is said below, a deep level stays put while those edges move, so its depth changes by that edge's shift.", "At a charge of +1, it has 6 O at 2.18 to 2.39 Å, where Mg had 6 O at 2.02 to 2.14 Å, and lies 0.3 Å off the site. At a charge of 0, with one unpaired electron and 71% of the atoms' spin on two Co, it has 6 O at 2.16 to 2.41 Å, where Mg had 6 O at 2.02 to 2.14 Å, and lies 0.3 Å off the site.", "At a charge of 0 the defect can capture a hole from the valence-band top, which frees 3.27 eV. The atoms then move, by 1.1 amu^½ Å in mass-weighted distance, and give 0.45 eV to phonons, so the emission peaks at 2.82 eV. Of that relaxation, 0.17 eV is the correction for the cell's size, mostly for the ions' polarisation beyond it. The motion and its forces are only those within the cell. By the forces that set off that motion, the phonons' mean energy is 77 meV, and so the Huang–Rhys factor is 5.8. That makes the band 0.44 eV wide at half its height in the cold, and 0.46 eV at 300 K. The two states' parabolas cross 4.4 eV up, which is the classical barrier to capture without light. Any error in HSE06's gap passes into these energies. Stiff modes rule the phonons' mean energy, so the Huang–Rhys factor is a lower bound. This isn't the light of a transition within Pr's own d or f shells, which wasn't calculated. The hole is taken from its band's edge, though by this method it first traps itself in this crystal, by 0.47 eV, which would lower the zero-phonon line by as much. In our tests in GaN, this method's emission peaks were 0.15 to 0.9 eV too low.", "The 4f electrons of Pr are held in the core, so any band edge, level or trapping that they would bring is left out. At a charge of −1 the extra electrons spread widely from each of the search's usual starting structures that settled in PBEsol, whose conduction band lies too low. So four distorted starting structures were relaxed again at a k-point where that band lies 0.16 eV higher. None gave a settled structure with those electrons localised in the gap. A DX centre isn't ruled out.", "With the Fermi level at the valence-band top, the formation energy is 9.52 eV at a charge of −1. By these runs that charge is never stable, and in a larger cell the defect may not keep it."]}, "run_times": {"this_property": ["Our DFT code, r²SCAN single point (28 atoms, 40 k-points): 10 s on 4 vCPUs (Intel Xeon).", "Our DFT code, HSE06 single point with band energies (28 atoms, 48 k-points, bands at 2 k-points): 2.0 min on 16 vCPUs (Intel Xeon).", "Our DFT code, r²SCAN single point with band energies (28 atoms, 105 k-points, bands at 4 k-points): 15 s on 4 vCPUs (Intel Xeon).", "Our DFT code, r²SCAN DFPT Γ-point phonons, permittivity and Born charges with their ground state (28 atoms, 60 k-points, further k-points of its own for the field's response): 1.7 min on 16 vCPUs (Intel Xeon).", "pydefect, finite-size charge corrections, 12 runs: 2 to 3 s each on 4 vCPUs (AMD EPYC), summing to 30 s.", "Its runs, timed or not, include those on the perfect crystal, and any on an element, but not those behind its hull of competing phases."]}}